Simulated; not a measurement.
{"formula": "Ag2PSe5", "space_group": "P1", "property": "electric field gradients and quadrupole couplings", "method": {"name": "r²SCAN+rVV10", "program": "dft", "known_error": "In our tests on 74 crystals, 83 quadrupole couplings of various elements lay typically 10% from the measured ones, and within 25% four times in five, though small ones can be far off."}, "notes": ["The gradients are for atoms at rest. Vzz is the tensor's principal value of largest size. A site's number counts its element's sites in the structure's order."], "caution": "Some of these results are doubtful; see the notes after them.", "structure": {"cell": {"a": 5.298, "b": 5.4, "c": 6.885, "alpha": 88.09, "beta": 89.8, "gamma": 85.21}, "sites": [["Ag", "1a", 0, 0, 0], ["Ag", "1a", 0.0498, 0.242, 0.3818], ["P", "1a", 0.5378, 0.5417, 0.1084], ["Se", "1a", 0.0508, 0.8667, 0.6151], ["Se", "1a", 0.4815, 0.7295, 0.6545], ["Se", "1a", 0.4999, 0.957, 0.1059], ["Se", "1a", 0.524, 0.3927, 0.4408], ["Se", "1a", 0.9625, 0.4894, 0.0516]], "relaxed_in": "r²SCAN+rVV10", "starting_structure": "a calculated one from the Alexandria database"}, "values": {"sites": {"Ag1": {"Vzz_1e21_V_per_m2": -2.85, "asymmetry": 0.63, "Vzz_axis": "towards a neighbouring Se"}, "Ag2": {"Vzz_1e21_V_per_m2": -8.58, "asymmetry": 0.53, "Vzz_axis": "towards a neighbouring Se"}, "P": {"Vzz_1e21_V_per_m2": -8.07, "asymmetry": 0.47}, "Se1": {"Vzz_1e21_V_per_m2": 47.0, "asymmetry": 0.41}, "Se2": {"Vzz_1e21_V_per_m2": -53.7, "asymmetry": 0.35}, "Se3": {"Vzz_1e21_V_per_m2": 31.9, "asymmetry": 0.88}, "Se4": {"Vzz_1e21_V_per_m2": 33.1, "asymmetry": 0.78}, "Se5": {"Vzz_1e21_V_per_m2": 26.7, "asymmetry": 0.93}}}, "ground_state": {"method": "r²SCAN+rVV10", "program": "dft", "energy_above_hull_meV_per_atom": 114, "magnetic_order": "none"}, "notes_on_the_results": {"notes": ["By Löwdin's projections, Ag1's d orbitals hold 9.83 electrons, and dxy + dx²−y² − (dxz + dyz)/2 − dz² is −0.04, with z along the axis of Vzz; Ag2's d orbitals hold 9.83 electrons, and dxy + dx²−y² − (dxz + dyz)/2 − dz² is +0.08, with z along the axis of Vzz. These counts move charge from anions to cations, so they compare only between sites with like neighbours, and to about 0.03 electron. A positive imbalance makes Vzz more positive, but uneven p orbitals, which aren't counted, often outweigh it.", "At P, Se1, Se2, Se3, Se4 and Se5, a coarser mesh of k-points may change the gradient by up to a quarter, or by 0.04 × 10²¹ V/m² where it is small.", "Where the asymmetry is near 1, Vzz's sign and axis say little."]}, "run_times": {"this_property": ["r²SCAN+rVV10 single point with electric field gradients, 2 runs (8 atoms): 50 s (972 k-points) and 91 s (2,028 k-points) on 16 vCPUs (AMD EPYC).", "r²SCAN+rVV10 single point (8 atoms, 450 k-points): 39 s on 16 vCPUs (AMD EPYC).", "Together these used 48 vCPU-minutes."]}}